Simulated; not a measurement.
{"formula": "ZnCoCm2O6", "space_group": "R-3", "property": "orbital make-up of the electronic states", "method": {"name": "r²SCAN+U (U = 2.3 eV on Co), with Löwdin's projections of the states", "program": "our DFT code", "known_error": "In our tests on eleven compounds of Cr to Ni, VASP's U, which acts on other orbitals than our DFT code's, gave the d states 1 to 9 points more of the valence edge, in one made the lowest empty state another band's, and moved the d states' centre up by up to 0.4 eV and the anion's p down by up to 0.6 in the five where those were compared, while another choice of orbitals often changes a share by 10 to 60% of itself."}, "notes": ["Our DFT code projects the states on free atoms' orbitals, made orthogonal by Löwdin's method, and our own script averages over energy, so counts and shares are approximate.", "A shell's centre is the mean energy of the middle 80% of its filled states, over all its element's atoms, and its marks are the means around their 10% and 90% points. Its count includes its share of the bonds, so a formally empty shell has one too.", "What a shell has below the lowest energy that is counted, as in the 2s bands of N, O and F, is left out, so its count can be short.", "In our tests against measurement (in arXiv:1505.05245 and arXiv:2007.11150), r²SCAN put the d states of Zn and Cd 1.6 to 3.2 eV too high.", "Energies are from the valence-band top, and states are counted down to −12 eV, or −17 for Zn 3d. A shell may have gaps between its marks, so its centre is a mean and needn't be a level. Weight in a distant band can pull a mark far out, and the centre too.", "The U lowers the filled states of the shell that it acts on and raises the empty ones, so these figures depend on its size.", "In reality the 5f states of Cm are much changed by spin–orbit coupling and by correlation, which are left out, so their figures are only a rough guide.", "The shares of the highest filled and the lowest empty state are means over any states that are degenerate with them. Those within 0.3 eV can differ, since a flatter band nearby can outweigh that state.", "The rest of the states lies in shells that aren't named, such as most elements' outer s, or in no orbital, as between the atoms. Most metals' empty p shells aren't projected on, so their neighbours' counts and shares take in part of that weight.", "The d shell of Cm is wide enough to take in part of the neighbours' states, so its weight in the filled states can be too high.", "The remaining notes are on the crystal's structure and ground state.", "Nearly all the compounds of Cm from which the hull is built are copies of like elements' compounds, so a missing competing phase is likelier than usual.", "In our tests on oxides, the gap in r²SCAN with a U missed measured ones by 0.5 eV on average, and was about as often too wide as too narrow.", "With spin–orbit coupling a gap in r²SCAN+U is usually too narrow, so it needn't be nearer the real one than the gap without.", "r²SCAN+U can choose the wrong magnetic order, or give one to a crystal that really has none."], "caution": "The crystal's structure or ground state is in some doubt; see the notes after the results.", "values": {"filled_shells": {"Zn 3d": {"electrons_per_atom": 9.9, "centre_eV": -4.89, "lower_mark_eV": -5.9, "upper_mark_eV": -2.3}, "Co 3d": {"electrons_per_atom": 6.9, "centre_eV": -3.59, "lower_mark_eV": -5.9, "upper_mark_eV": -0.8}, "Cm 6d": {"electrons_per_atom": 1.2, "centre_eV": -3.09, "lower_mark_eV": -5.6, "upper_mark_eV": -0.7}, "Cm 5f": {"electrons_per_atom": 7.1, "centre_eV": -0.86, "lower_mark_eV": -2.1, "upper_mark_eV": -0.2}, "O 2p": {"electrons_per_atom": 4.9, "centre_eV": -2.68, "lower_mark_eV": -5.5, "upper_mark_eV": -0.5}}, "shares_within_0.3_eV_of_the_valence_band_top_percent": {"Cm 5f": 50, "O 2p": 41, "Co 3d": 3, "Cm 6d": 2, "Zn 3d": 2, "the rest": 2}, "shares_within_0.3_eV_of_the_conduction_band_bottom_percent": {"Co 3d": 60, "O 2p": 30, "Cm 5f": 2, "Cm 6d": 2, "Zn 3d": 1, "the rest": 6}, "shares_of_the_highest_filled_state_percent": {"Cm 5f": 50, "O 2p": 43, "Cm 6d": 2, "Zn 3d": 2, "Co 3d": 2, "the rest": 2}, "shares_of_the_lowest_empty_state_percent": {"Co 3d": 49, "O 2p": 36, "Cm 5f": 2, "Cm 6d": 2, "Zn 3d": 1, "the rest": 10}}, "structure": {"cell": {"a": 5.507, "c": 12.837}, "sites": [["Zn", "3a", 0, 0, 0], ["Co", "3b", 0, 0, 0.5], ["Cm", "6c", 0, 0, 0.2536], ["O", "18f", 0.0193, 0.4315, 0.2491]], "relaxed_in": "r²SCAN+U (U = 2.3 eV on Co)", "starting_structure": "a guess, made by putting other elements into another crystal's structure, with its cell estimated from like compounds, by learned potentials and a fit to DFT's volumes"}, "ground_state": {"method": "r²SCAN+U", "program": "our DFT code", "energy_above_hull_meV_per_atom": 78, "magnetic_order": "antiferromagnetic"}, "notes_on_the_results": {"notes": ["The remaining notes are on the crystal's structure and ground state.", "The electrons with a U may settle in several states, and this is the lowest that a search found in this cell."]}, "run_times": {"this_property": ["Our DFT code, r²SCAN+U single point with density of states (20 atoms, 6×6×6 k-mesh, 12×12×12 k-mesh for the density of states, spin-polarised): 2.0 min on 16 vCPUs (AMD EPYC)."]}}